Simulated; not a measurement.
{"formula": "Y2Si4CN6", "space_group": "P2_1/c", "property": "phonon spectrum", "method": {"name": "harmonic phonons by finite displacements in r²SCAN", "program": "The DFT code for the forces and phonopy 4.13 for the interpolation, with our own scripts for the force constants and sums", "known_error": "In our tests of r²SCAN on insulators without moments, the highest optical frequency at Γ, without any longitudinal shift, was typically 1.3% from the measured one (91 crystals) and the entropy at 298 K 1.2% (62), with nine in ten within about 6 and 4%, but one soft polar mode was 30% too low."}, "notes": ["The force constants are from frozen waves at 8 distinct wavevectors, on a superlattice that is at least 11 Å across.", "The LO–TO splitting is from Born charges and ε∞ found by perturbation theory with r²SCAN.", "The optical frequencies at Γ are without the shift of the longitudinal modes.", "The sums over the modes are given whether or not the crystal survives to each temperature, and leave out anharmonicity and thermal expansion.", "An instability between the calculated wavevectors could be missed, as could a weak one to a uniform strain.", "The Debye temperature is that of a Debye spectrum with the same mean frequency, and can lie far from the usual one, which rests on the sound waves.", "The dispersion's lines are in the reciprocal axes of the conventional cell, and run from Γ up to the wave that doubles the primitive cell. A point with * is interpolated, which is least sure for the lowest branches, and can make a real mode imaginary. At ζ = 0 the longitudinal modes have their shift for that direction. Only the lowest and the highest modes are listed, and … stands for the rest.", "Wavevectors q are in the reciprocal axes of the conventional cell.", "The remaining notes are on the crystal's structure and ground state.", "The gap in r²SCAN is typically 20 to 30% too narrow, by our tests."], "values": {"has_imaginary_modes": false, "highest_frequency_cm-1": 1035, "optical_frequencies_at_gamma_cm-1": [72, 75, 84, 88, 98, 110, 112, 114, 126, 129, 132, 149, 149, 152, 154, 155, 168, 170, 175, 182, 188, 199, 206, 212, 213, 218, 222, 223, 227, 234, 235, 239, 257, 257, 261, 269, 273, 278, 279, 291, 296, 304, 308, 319, 330, 333, 334, 346, 349, 354, 358, 365, 368, 376, 377, 378, 391, 395, 398, 404, 405, 414, 414, 416, 418, 423, 433, 434, 444, 447, 450, 460, 462, 464, 473, 489, 490, 495, 522, 526, 526, 535, 542, 542, 547, 548, 556, 565, 580, 585, 588, 613, 653, 676, 677, 685, 688, 691, 697, 699, 704, 704, 705, 712, 728, 728, 729, 730, 732, 732, 736, 742, 744, 756, 761, 766, 771, 775, 777, 777, 790, 791, 793, 819, 827, 830, 838, 848, 848, 851, 863, 864, 869, 870, 882, 884, 886, 891, 897, 899, 910, 913, 914, 914, 915, 919, 920, 940, 955, 963, 968, 1013, 1019], "highest_longitudinal_frequency_at_gamma_cm-1": 1035, "frequencies_at_zone_boundary_cm-1": {"q = (1/2, 0, 0)": [56, 63, 76, 94, 111, 112, 119, 123, 126, 131, 132, 139, 147, 149, 152, 160, 161, 163, 166, 169, 178, 181, 190, 191, 201, 204, 204, 213, 214, 221, 223, 228, 238, 243, 255, 255, 255, 259, 266, 281, 295, 295, 303, 315, 317, 319, 321, 326, 328, 341, 342, 342, 343, 349, 372, 375, 383, 384, 385, 392, 400, 405, 409, 413, 414, 414, 414, 417, 424, 425, 448, 452, 459, 468, 474, 475, 476, 488, 488, 491, 497, 502, 518, 519, 519, 534, 541, 543, 543, 560, 569, 576, 578, 580, 580, 583, 672, 675, 681, 685, 689, 695, 696, 696, 702, 703, 716, 719, 720, 729, 731, 734, 736, 736, 739, 739, 746, 752, 752, 756, 782, 784, 789, 809, 825, 830, 831, 834, 848, 849, 850, 852, 854, 864, 870, 871, 883, 886, 893, 896, 900, 901, 903, 905, 909, 910, 923, 926, 927, 938, 964, 965, 985, 985, 1010, 1018], "q = (1/2, 1/2, 0)": [57, 57, 92, 92, 100, 100, 121, 121, 130, 130, 141, 141, 154, 154, 159, 159, 162, 162, 169, 169, 182, 182, 183, 183, 200, 200, 203, 203, 227, 227, 233, 233, 235, 235, 244, 244, 256, 256, 265, 265, 290, 290, 300, 300, 322, 322, 328, 328, 344, 344, 346, 346, 358, 358, 370, 370, 374, 374, 386, 386, 395, 395, 401, 401, 407, 407, 420, 420, 448, 448, 452, 452, 464, 464, 472, 472, 484, 484, 487, 487, 508, 508, 519, 519, 526, 526, 536, 536, 554, 554, 570, 570, 574, 574, 589, 589, 675, 675, 679, 679, 692, 692, 699, 699, 706, 706, 717, 717, 726, 726, 729, 729, 736, 736, 741, 741, 747, 747, 751, 751, 787, 787, 796, 796, 826, 826, 833, 833, 849, 849, 852, 852, 861, 861, 874, 874, 889, 889, 895, 895, 897, 897, 901, 901, 906, 906, 917, 917, 933, 933, 966, 966, 987, 987, 1016, 1016], "q = (0, 1/2, 1/2)": [57, 57, 83, 83, 97, 97, 103, 103, 116, 116, 125, 125, 134, 134, 139, 139, 168, 168, 172, 172, 174, 174, 176, 176, 199, 199, 209, 209, 219, 219, 232, 232, 242, 242, 242, 242, 259, 259, 263, 263, 288, 288, 289, 289, 297, 297, 309, 309, 339, 339, 343, 343, 345, 345, 358, 358, 373, 373, 390, 390, 398, 398, 405, 405, 414, 414, 423, 423, 437, 437, 444, 444, 460, 460, 460, 460, 480, 480, 482, 482, 516, 516, 528, 528, 537, 537, 544, 544, 552, 552, 565, 565, 613, 613, 617, 617, 682, 682, 686, 686, 698, 698, 704, 704, 707, 707, 708, 708, 729, 729, 732, 732, 743, 743, 746, 746, 756, 756, 769, 769, 777, 777, 781, 781, 811, 811, 828, 828, 843, 843, 849, 849, 863, 863, 864, 864, 885, 885, 886, 886, 896, 896, 899, 899, 911, 911, 915, 915, 927, 927, 942, 942, 1004, 1004, 1015, 1015], "q = (0, 1/2, 0)": [66, 66, 76, 76, 80, 80, 99, 99, 112, 112, 127, 127, 132, 132, 138, 138, 148, 148, 165, 165, 184, 184, 194, 194, 198, 198, 204, 204, 212, 212, 226, 226, 232, 232, 254, 254, 260, 260, 272, 272, 283, 283, 289, 289, 307, 307, 322, 322, 343, 343, 344, 344, 355, 355, 360, 360, 371, 371, 386, 386, 391, 391, 412, 412, 416, 416, 420, 420, 431, 431, 440, 440, 446, 446, 468, 468, 476, 476, 490, 490, 520, 520, 528, 528, 537, 537, 544, 544, 550, 550, 565, 565, 582, 582, 641, 641, 679, 679, 681, 681, 702, 702, 704, 704, 705, 705, 715, 715, 728, 728, 737, 737, 740, 740, 754, 754, 762, 762, 773, 773, 778, 778, 786, 786, 791, 791, 828, 828, 831, 831, 850, 850, 856, 856, 870, 870, 880, 880, 887, 887, 897, 897, 905, 905, 913, 913, 919, 919, 922, 922, 962, 962, 970, 970, 1026, 1026], "q = (1/2, 0, 1/2)": [66, 66, 93, 93, 111, 111, 117, 117, 122, 122, 135, 135, 148, 148, 152, 152, 168, 168, 174, 174, 177, 177, 196, 196, 207, 207, 215, 215, 224, 224, 232, 232, 244, 244, 254, 254, 265, 265, 274, 274, 278, 278, 292, 292, 316, 316, 320, 320, 333, 333, 348, 348, 360, 360, 371, 371, 381, 381, 386, 386, 394, 394, 402, 402, 409, 409, 423, 423, 429, 429, 455, 455, 461, 461, 474, 474, 481, 481, 491, 491, 499, 499, 516, 516, 527, 527, 537, 537, 555, 555, 570, 570, 579, 579, 592, 592, 677, 677, 687, 687, 690, 690, 699, 699, 709, 709, 713, 713, 721, 721, 728, 728, 732, 732, 737, 737, 747, 747, 755, 755, 784, 784, 799, 799, 832, 832, 835, 835, 849, 849, 851, 851, 863, 863, 868, 868, 883, 883, 891, 891, 899, 899, 902, 902, 914, 914, 918, 918, 950, 950, 953, 953, 997, 997, 1004, 1004], "q = (0, 0, 1/2)": [69, 69, 76, 76, 84, 84, 99, 99, 111, 111, 125, 125, 134, 134, 140, 140, 151, 151, 171, 171, 175, 175, 184, 184, 197, 197, 209, 209, 217, 217, 234, 234, 237, 237, 249, 249, 254, 254, 276, 276, 284, 284, 296, 296, 302, 302, 308, 308, 330, 330, 346, 346, 359, 359, 361, 361, 374, 374, 388, 388, 397, 397, 406, 406, 418, 418, 426, 426, 435, 435, 440, 440, 451, 451, 464, 464, 475, 475, 484, 484, 495, 495, 532, 532, 541, 541, 546, 546, 557, 557, 581, 581, 589, 589, 625, 625, 680, 680, 687, 687, 696, 696, 703, 703, 706, 706, 710, 710, 727, 727, 731, 731, 737, 737, 740, 740, 756, 756, 772, 772, 779, 779, 790, 790, 804, 804, 829, 829, 838, 838, 851, 851, 857, 857, 870, 870, 886, 886, 888, 888, 898, 898, 907, 907, 908, 908, 918, 918, 924, 924, 946, 946, 996, 996, 1022, 1022], "q = (1/2, 1/2, 1/2)": [74, 74, 80, 80, 100, 100, 111, 111, 136, 136, 138, 138, 154, 154, 158, 158, 163, 163, 176, 176, 179, 179, 196, 196, 197, 197, 213, 213, 223, 223, 238, 238, 251, 251, 253, 253, 261, 261, 263, 263, 285, 285, 293, 293, 314, 314, 318, 318, 335, 335, 347, 347, 356, 356, 362, 362, 379, 379, 384, 384, 395, 395, 404, 404, 416, 416, 418, 418, 449, 449, 449, 449, 459, 459, 478, 478, 483, 483, 489, 489, 510, 510, 517, 517, 525, 525, 533, 533, 550, 550, 559, 559, 588, 588, 592, 592, 677, 677, 683, 683, 695, 695, 704, 704, 707, 707, 713, 713, 719, 719, 728, 728, 730, 730, 742, 742, 743, 743, 752, 752, 786, 786, 799, 799, 829, 829, 834, 834, 847, 847, 854, 854, 868, 868, 869, 869, 889, 889, 890, 890, 897, 897, 898, 898, 907, 907, 915, 915, 949, 949, 954, 954, 1002, 1002, 1003, 1003]}, "dispersion_cm-1": {"(ζ, 0, 0)": {"ζ = 0": [0, 0, 0, 72, 75, 88, 96, 98, 110, 112, 114, 126, 129, 133, 149, 149, 152, "…", 963, 968, 994, 1013, 1019], "ζ = 1/4*": [63, 65, 78, 83, 97, 100, 103, 119, 122, 125, 129, 130, 138, 145, 145, 150, "…", 964, 976, 989, 1008, 1019], "ζ = 1/2": [56, 63, 75, 94, 111, 112, 119, 123, 126, 131, 132, 139, 147, 149, 152, "…", 965, 985, 985, 1010, 1018]}, "(0, ζ, 0)": {"ζ = 0": [0, 0, 0, 72, 75, 84, 88, 106, 112, 114, 121, 127, 129, 132, 149, 149, 154, "…", 963, 968, 969, 1013, 1035], "ζ = 1/4*": [40, 42, 56, 69, 77, 96, 98, 99, 110, 113, 119, 127, 130, 130, 143, 145, "…", 963, 968, 970, 1017, 1032], "ζ = 1/2": [66, 66, 76, 76, 80, 80, 99, 99, 112, 112, 127, 127, 132, 132, 138, 138, 148, 148, 165, 165, 184, 184, 194, 194, 198, 198, 204, 204, 212, 212, "…", 919, 919, 922, 922, 962, 962, 970, 970, 1026, 1026]}, "(0, 0, ζ)": {"ζ = 0": [0, 0, 0, 72, 75, 88, 88, 98, 110, 112, 114, 126, 129, 132, 149, 149, 152, "…", 963, 964, 1013, 1019, 1023], "ζ = 1/4*": [40, 42, 70, 77, 78, 88, 95, 101, 103, 108, 118, 125, 125, 137, 140, 141, "…", 952, 980, 1008, 1021, 1023], "ζ = 1/2": [69, 69, 76, 76, 84, 84, 99, 99, 111, 111, 125, 125, 134, 134, 140, 140, 151, 151, 171, 171, 175, 175, 184, 184, 197, 197, 209, 209, 217, 217, "…", 918, 918, 924, 924, 946, 946, 996, 996, 1022, 1022]}}, "density_of_states": {"bin_width_cm-1": 100, "percent_of_modes": [4, 12, 12, 11, 12, 9, 5, 13, 12, 8, 1]}, "mean_frequency_cm-1": 516, "mean_frequency_by_element_cm-1": {"Y": 171, "Si": 514, "C": 738, "N": 595}, "debye_temperature_of_the_mean_frequency_K": 990, "widest_gap_cm-1": 17, "branch_groups": [{"branches": 96, "range_cm-1": [0, 655], "kinetic_energy_percent": {"N": 38, "Si": 35, "Y": 25}}, {"branches": 60, "range_cm-1": [672, 1035], "kinetic_energy_percent": {"N": 59, "Si": 24, "C": 17}}], "zero_point_energy_meV_per_atom": 96.0, "vibrational_free_energy_meV_per_atom": {"50 K": 96, "100 K": 95, "200 K": 89, "298 K": 79, "600 K": 16, "1000 K": -119}, "vibrational_entropy_J_per_K_mol_atoms": {"50 K": 0.7, "100 K": 2.7, "200 K": 8.0, "298 K": 13.2, "600 K": 26.3, "1000 K": 37.9}, "isochoric_heat_capacity_J_per_K_mol_atoms": {"50 K": 1.6, "100 K": 4.8, "200 K": 10.8, "298 K": 15.3, "600 K": 21.5, "1000 K": 23.6}, "isochoric_specific_heat_at_298_K_J_per_g_K": 0.515, "mean_on_site_force_constant_N_per_m": {"Y": 194, "Si": 521, "C": 410, "N": 347}, "rms_displacement_along_one_axis_at_298_K_Å": {"Y": 0.073, "Si": 0.055, "C": 0.057, "N": 0.075}, "rms_displacement_along_one_axis_at_0_K_Å": {"Y": 0.037, "Si": 0.039, "C": 0.047, "N": 0.053}, "rms_displacement_by_axis_at_298_K_Å": {"Y": {"a": 0.07, "b": 0.081, "c": 0.065}, "Si": {"a": 0.053, "b": 0.057, "c": 0.053}, "C": {"a": 0.058, "b": 0.055, "c": 0.058}, "N": {"a": 0.07, "b": 0.085, "c": 0.07}}}, "structure": {"cell": {"a": 5.921, "b": 9.922, "c": 11.882, "beta": 119.63}, "sites": [["Y", "4e", 0.1562, 0.0875, 0.4185], ["Y", "4e", 0.1703, 0.066, 0.9053], ["Si", "4e", 0.1772, 0.2276, 0.659], ["Si", "4e", 0.2993, 0.706, 0.8238], ["Si", "4e", 0.3362, 0.7119, 0.5792], ["Si", "4e", 0.495, 0.5205, 0.2496], ["C", "4e", 0.4762, 0.7085, 0.2466], ["N", "4e", 0.0037, 0.2097, 0.0018], ["N", "4e", 0.0184, 0.2378, 0.2455], ["N", "4e", 0.2015, 0.054, 0.6371], ["N", "4e", 0.2603, 0.5361, 0.7788], ["N", "4e", 0.4405, 0.5441, 0.6016], ["N", "4e", 0.4614, 0.7155, 0.9901]], "relaxed_in": "r²SCAN", "starting_structure": "a calculated one from the Materials Project"}, "ground_state": {"method": "r²SCAN", "program": "dft", "energy_above_hull_meV_per_atom": 0, "magnetic_order": "none"}, "notes_on_the_results": {"notes": ["The zone's boundary is listed only where a wave doubles the cell. The softest mode there has 63% of its kinetic energy on Y and 31% on N. N moves furthest."]}, "run_times": {"this_property": ["r²SCAN single point, 352 runs: from 7 s (52 atoms, 16 k-points) to 81 s (104 atoms, 8 k-points) on 16 vCPUs, summing to 2.2 h.", "r²SCAN DFPT permittivity and Born charges with their ground state (52 atoms, 16 k-points, further k-points of its own for the field's response): 56 s on 16 vCPUs (AMD EPYC).", "phonopy, phonon spectrum and thermal properties from given force constants (52 atoms): 45 s on 4 vCPUs (Intel Xeon).", "phonopy, phonon density of states from given force constants (52 atoms): 5 s on 4 vCPUs (Intel Xeon).", "phonopy, phonon dispersion from given force constants (52 atoms): 3 s on 4 vCPUs (Intel Xeon).", "Together these used 36 vCPU-hours."]}}